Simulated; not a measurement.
{"formula": "FeTiF6", "space_group": "Immm", "property": "band gap", "method": {"name": "HSE06, without phonons or spin–orbit coupling", "program": "dft", "known_error": "In our tests on 44 magnetic insulators of 3d metals, HSE06 missed the measured gap, mostly an edge of absorption, by 0.7 eV on average, and was usually too wide."}, "notes": ["Whether the gap is direct is judged in the zone of the magnetic cell, which is twice as large as the crystal's primitive cell and folds its bands.", "The remaining notes are on the crystal's structure and ground state.", "r²SCAN+U can choose the wrong magnetic order, or give one to a crystal that really has none.", "With a U, an order of the d orbitals can distort a crystal far more than it really does."], "caution": "The crystal's structure or ground state is in some doubt; see the notes after the results.", "values": {"band_gap_eV": 2.14, "gap_type": "indirect, but nearly direct", "least_direct_gap_eV": 2.16, "sizes_of_the_largest_moments_within_atomic_spheres_μB": {"Fe": 3.51}}, "structure": {"cell": {"a": 5.475, "b": 5.612, "c": 7.887}, "sites": [["Fe", "2a", 0, 0, 0], ["Ti", "2c", 0.5, 0.5, 0], ["F", "4i", 0, 0, 0.2633], ["F", "8n", 0.2578, 0.2634, 0]], "relaxed_in": "r²SCAN+U (U = 2.5 eV on Fe and 1.4 eV on Ti)", "starting_structure": "a guess, made by putting other elements into a known structure and scaling its cell"}, "ground_state": {"method": "r²SCAN+U", "program": "dft", "energy_above_hull_meV_per_atom": 7, "band_gap_eV": 1.5, "magnetic_order": "antiferromagnetic"}, "notes_on_the_results": {"notes": ["The remaining notes are on the crystal's structure and ground state.", "The crystal's relaxation began in space group Fm-3m with 8 atoms in the primitive cell, and didn't keep that symmetry.", "The crystal lies 7 meV per atom above another structure of this formula, one from our own calculations in space group P-1."]}, "run_times": {"this_property": ["HSE06 single point with band energies (16 atoms, 30 k-points, bands at 6 k-points, spin-polarised): 50 s on 16 vCPUs (Intel Xeon)."]}}